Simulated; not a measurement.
{"formula": "Tl3MnCl6", "space_group": "P-1", "property": "Bader charges", "method": {"name": "r²SCAN+U+rVV10 (U = 1.7 eV on Mn), with Bader's analysis of the density", "program": "our DFT code", "known_error": "In our tests on over 100 crystals, our DFT code's and VASP's mean charges of an element differed by 0.01 e in the median, and by about 0.3 e at most, in perchlorates, where our DFT code's match a calculation with all the electrons."}, "notes": ["Sites are numbered by element in the order of the structure's list, and are given only where an element's atoms differ by 0.05 e or more.", "A Bader charge is not an oxidation state: in a salt it's usually smaller, and in an alloy it also counts how the atoms share the space.", "Our own script averages the atoms' charges, and gives any maximum of the density on a bond between two like atoms of a non-metal or metalloid to those atoms.", "The values leave out spin–orbit coupling.", "The remaining notes are on the crystal's structure and ground state.", "In our tests on five chlorides and bromides, the gap in r²SCAN with a U was up to 1.5 eV too narrow.", "r²SCAN+U+rVV10 can choose the wrong magnetic order, or give one to a crystal that really has none."], "caution": "The crystal's structure or ground state is in some doubt; see the notes after the results.", "values": {"mean_charges_e": {"Tl": 0.86, "Mn": 1.46, "Cl": -0.67}, "charges_of_unlike_sites_e": {"Tl1": 0.74, "Tl2": 0.74, "Tl3": 1.35, "Tl4": 1.35, "Tl5": 0.77, "Tl6": 0.77, "Tl7": 0.76, "Tl8": 0.77, "Cl1": -0.64, "Cl2": -0.72, "Cl3": -0.72, "Cl4": -0.71, "Cl5": -0.62, "Cl6": -0.65, "Cl7": -0.63, "Cl8": -0.6, "Cl9": -0.72, "Cl10": -0.73, "Cl11": -0.71, "Cl12": -0.65}, "mean_basin_volumes_Å3": {"Tl": 28.5, "Mn": 11.3, "Cl": 29.7}}, "structure": {"cell": {"a": 6.933, "b": 12.733, "c": 13.084, "alpha": 72.78, "beta": 88.66, "gamma": 88.82}, "sites": [["Tl", "1a", 0, 0, 0], ["Tl", "1e", 0.5, 0.5, 0], ["Tl", "1f", 0.5, 0, 0.5], ["Tl", "1g", 0, 0.5, 0.5], ["Tl", "2i", 0.0074, 0.1552, 0.596], ["Tl", "2i", 0.0362, 0.6708, 0.0787], ["Tl", "2i", 0.4646, 0.3987, 0.33], ["Tl", "2i", 0.4656, 0.9279, 0.8446], ["Mn", "2i", 0.0117, 0.7492, 0.746], ["Mn", "2i", 0.4764, 0.2623, 0.7435], ["Cl", "2i", 0.0847, 0.6404, 0.6079], ["Cl", "2i", 0.0953, 0.1349, 0.1454], ["Cl", "2i", 0.1512, 0.4137, 0.146], ["Cl", "2i", 0.1812, 0.1591, 0.8043], ["Cl", "2i", 0.1948, 0.917, 0.6114], ["Cl", "2i", 0.2065, 0.6286, 0.3334], ["Cl", "2i", 0.2855, 0.1574, 0.3774], ["Cl", "2i", 0.3059, 0.3849, 0.5696], ["Cl", "2i", 0.3178, 0.7008, 0.836], ["Cl", "2i", 0.3469, 0.8556, 0.1047], ["Cl", "2i", 0.3734, 0.3966, 0.8324], ["Cl", "2i", 0.4476, 0.8705, 0.3744]], "relaxed_in": "r²SCAN+U+rVV10 (U = 1.7 eV on Mn)", "starting_structure": "a calculated one from the Alexandria database"}, "ground_state": {"method": "r²SCAN+U+rVV10", "program": "our DFT code", "energy_above_hull_meV_per_atom": 49, "magnetic_order": "antiferromagnetic"}, "notes_on_the_results": {"notes": ["The remaining notes are on the crystal's structure and ground state.", "The crystal's relaxation began in space group P2_1/c with 20 atoms in the primitive cell, and didn't keep that symmetry.", "Against the structure on which the magnetic orders were first compared, the lowest one's relaxation strains the crystal by up to 2.9% and shifts atoms by up to 0.52 Å.", "The ground state's band edges weren't searched for again with spin–orbit coupling, so its gap with that may be too wide."]}, "run_times": {"this_property": ["Our DFT code, r²SCAN+U+rVV10 single point with Bader charges (80 atoms, 48 k-points, spin-polarised): 8.1 min on 32 vCPUs (Intel Xeon)."]}}